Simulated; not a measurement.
{"material": "Ca(111) on LaScO₃(010) (orthorhombic perovskite structure)", "family": "metal films on oxides and halides", "design": {"metal": "Ca(111)", "substrate": "LaScO3(010)"}, "interface": "Ca(111) on LaScO₃(010) (orthorhombic perovskite structure)", "metal_structure": "fcc", "model": "A clean film on a clean face, at 0 K. It is strained to a common cell with at least six of its atoms to a layer, and never to a smaller one or a multiple of that, even where the two lattices match, so it usually meets the face at many different sites. The work of adhesion is the work to part them, or twice the metal's surface energy if that is less. The contact angle follows from it by the Young–Dupré equation.", "method": "r²SCAN+rVV10 with PAW at 450 eV, in the DFT code. The learned potential PET-MAD searched for the face's reconstruction and the film's placing, and DFT relaxed the lowest that it found, with the ceramic's lower half held and the film's outer layers rigid. There is no dipole correction. The ceramic's surface energy is that of the lowest reconstruction that PET-MAD found in short searches of the face's smallest cell and of larger ones, by r²SCAN+rVV10, with its own PAW datasets and a smooth cutoff centred on 540 eV. It was relaxed on the slab's top, and the underside's share was taken off, so that the value is for a slab with it on both faces. A longer search might lower it. Each material's crystal, the ceramic's surface energy, the metal's and an insulator's band edges were calculated once beforehand, and aren't among this design's timed runs. The crystals and edges are from the DFT code, and a surface energy whose method isn't given above is from the DFT code.", "check_against_measurements": {"summary": "The work of adhesion was compared with published wetting, mostly read at second hand (Harding 1970, Ogino 1973, Li 1992, Gladkikh 2015, and others). Nearly all is of liquid drops, whose works were divided by 0.78, the median ratio of the liquids' measured tensions to the calculated surface energies. On 46 pairs, changes were 0.73 J/m² off, against 0.84 for predicting none, but changes of substrate alone were no better than predicting none, and Fe, Co and Ni on silica came out about 1 J/m² too low. So the least change is supported only for a change of metal. A single contact angle, fitted to all pairs, does better, at 0.60. Pairs that reacted in the laboratory were left out, though some are allowed here, such as Ti on MgO. The angle was not scored, and the height and the barrier are unchecked. Three pairs that were found later, on Y₂O₃ and BaTiO₃, were missed by 0.4 to 0.6 J/m², and leave those figures nearly as they are. Only 16 of the listed crystals were compared, so the rest are unchecked, as are films of Sb, Bi and compounds.", "properties": {"work of adhesion": {"bar": "missed, with an error in a change of 0.73 J/m² where at most 0.45 was allowed, and 73% of signs right where 80% were needed", "least_change_taken_as_resolved": "0.8 J/m²"}}, "failed": {"a work of adhesion's change between two substrates": "an error in a change of 0.68 J/m², against a bar of 0.45 and 0.60 for predicting no change"}}, "warnings": ["This face is polar, so half of its outermost plane was moved to the slab's other side. A real one may be compensated otherwise."], "caution": "Some of these results are doubtful; see the notes after them.", "work_of_adhesion_J_per_m2": null, "work_to_part_J_per_m2": null, "work_to_part_before_sides_relax_J_per_m2": null, "work_to_part_by_PET_MAD_J_per_m2": null, "given_back_as_sides_relax_J_per_m2": null, "contact_angle_degrees": null, "metal_surface_energy_J_per_m2": 0.56, "ceramic_surface_energy_mean_of_both_faces_J_per_m2": 1.75, "first_layer_above_highest_ceramic_atom_angstrom": 0.95, "first_layer_to_nearest_ceramic_atom": {"Ca–Sc": {"least_angstrom": 3.31, "mean_angstrom": 3.53, "film_atoms": 10, "film_atoms_near_the_least": 7, "near_means_within_angstrom": 0.35}, "Ca–O": {"least_angstrom": 2.18, "mean_angstrom": 2.6, "film_atoms": 10, "film_atoms_near_the_least": 8, "near_means_within_angstrom": 0.35}, "Ca–La": {"least_angstrom": 3.5, "mean_angstrom": 3.93, "film_atoms": 10, "film_atoms_near_the_least": 4, "near_means_within_angstrom": 0.35}}, "in_the_top_angstrom_of_a_cell_of_the_bare_face": "1 Sc and 2 O, for the reconstruction under the film", "area_angstrom2": 130.9, "film_principal_strains": [0.0568, -0.0709], "angle_as_laid_between_film_shortest_in_plane_bond_and_face_shortest_repeat_degrees": 8.3, "k_mesh": [3, 2, 1], "electron_barrier_with_HSE06_edges_eV": null, "ceramic_HSE06_gap_on_its_mesh_eV": 5.86, "barrier_range_over_the_middle_atoms_eV": null, "barrier_definition": "The bulk's HSE06 conduction edge, lined up on the electrostatic potential at the slab's middle atoms, less the slab's r²SCAN+rVV10 Fermi level. The range is the span of those atoms' line-ups. That span is between single sites of a thin, relaxed slab, and isn't the mean's error. In 173 test designs the innermost atoms alone moved the mean by at most about 0.25 eV.", "bulk_HSE06_and_r2SCAN_edges_seconds_on_16_CPUs": 309, "crystals": ["LaScO₃ is indexed in Pnma, with a = 5.776 Å, b = 8.071 Å, c = 5.665 Å, as DFT relaxed it. It started from the Crystallography Open Database's entry 1532823, which PET-MAD relaxed first."], "structure_relaxed_by_PET_MAD": {"cell_angstrom": [[5.665, 5.776, 0.0], [-11.329, 11.551, 0.0], [0.0, 0.0, 38.867]], "elements": ["Sc", "Sc", "Sc", "Sc", "O", "O", "O", "O", "O", "O", "O", "O", "La", "La", "La", "La", "La", "La", "La", "La", "O", "O", "O", "O", "O", "O", "O", "O", "O", "O", "O", "O", "O", "O", "O", "O", "Sc", "Sc", "Sc", "Sc", "Sc", "Sc", "Sc", "Sc", "O", "O", "O", "O", "O", "O", "O", "O", "La", "La", "La", "La", "La", "La", "La", "La", "O", "O", "O", "O", "O", "O", "O", "O", "O", "O", "O", "O", "O", "O", "O", "O", "Sc", "Sc", "Sc", "Sc", "Sc", "Sc", "Sc", "Sc", "O", "O", "O", "O", "O", "O", "O", "O", "La", "La", "La", "La", "La", "La", "La", "La", "O", "O", "O", "O", "O", "O", "O", "O", "O", "O", "O", "O", "O", "O", "O", "O", "Sc", "Sc", "Sc", "Sc", "Sc", "Sc", "Sc", "Sc", "O", "O", "O", "O", "O", "O", "O", "O", "La", "La", "La", "La", "La", "La", "La", "La", "O", "O", "O", "O", "O", "O", "O", "O", "O", "O", "O", "O", "O", "O", "O", "O", "Sc", "Sc", "Sc", "Sc", "Ca", "Ca", "Ca", "Ca", "Ca", "Ca", "Ca", "Ca", "Ca", "Ca", "Ca", "Ca", "Ca", "Ca", "Ca", "Ca", "Ca", "Ca", "Ca", "Ca", "Ca", "Ca", "Ca", "Ca", "Ca", "Ca", "Ca", "Ca", "Ca", "Ca", "Ca", "Ca", "Ca", "Ca", "Ca", "Ca", "Ca", "Ca", "Ca", "Ca"], "positions_angstrom": [[-2.924, 8.755, 5.5], [-2.924, 14.53, 5.5], [2.74, 2.979, 5.5], [2.74, 8.755, 5.5], [-4.271, 7.543, 5.837], [-4.271, 13.319, 5.837], [1.393, 1.767, 5.837], [1.393, 7.543, 5.837], [-3.883, 10.283, 5.894], [-9.547, 10.283, 5.894], [1.782, 4.508, 5.894], [-3.883, 4.508, 5.894], [-2.969, 6.034, 7.429], [-2.969, 11.81, 7.429], [-8.633, 11.81, 7.429], [2.696, 6.034, 7.429], [-5.485, 9.017, 7.424], [-5.485, 14.793, 7.424], [0.179, 3.242, 7.424], [0.179, 9.017, 7.424], [-2.118, 8.45, 7.278], [-7.783, 8.45, 7.278], [-7.783, 14.226, 7.278], [-2.118, 2.675, 7.278], [-0.705, 11.252, 7.501], [-6.37, 11.252, 7.501], [4.959, 5.476, 7.501], [-0.705, 5.476, 7.501], [-4.006, 10.343, 9.017], [-9.67, 10.343, 9.017], [1.659, 4.567, 9.017], [-4.006, 4.567, 9.017], [-4.473, 7.485, 8.992], [-4.473, 13.261, 8.992], [1.191, 1.709, 8.992], [1.191, 7.485, 8.992], [-2.798, 8.665, 9.463], [-8.462, 8.665, 9.463], [-8.462, 14.441, 9.463], [-2.798, 2.889, 9.463], [-0.055, 11.566, 9.402], [-5.719, 11.566, 9.402], [5.61, 5.791, 9.402], [-0.055, 5.791, 9.402], [-1.674, 6.984, 9.883], [-1.674, 12.759, 9.883], [-7.339, 12.759, 9.883], [3.99, 6.984, 9.883], [-1.174, 9.847, 9.923], [-6.839, 9.847, 9.923], [-6.839, 15.623, 9.923], [-1.174, 4.072, 9.923], [-2.785, 11.305, 11.47], [-8.449, 11.305, 11.47], [2.88, 5.53, 11.47], [-2.785, 5.53, 11.47], [-0.055, 8.411, 11.471], [-5.719, 8.411, 11.471], [-5.719, 14.187, 11.471], [-0.055, 2.636, 11.471], [-3.376, 8.834, 11.447], [-3.376, 14.61, 11.447], [2.289, 3.058, 11.447], [2.289, 8.834, 11.447], [-5.114, 5.961, 11.461], [-5.114, 11.737, 11.461], [-10.779, 11.737, 11.461], [0.55, 5.961, 11.461], [-1.158, 9.844, 13.063], [-6.822, 9.844, 13.063], [-6.822, 15.619, 13.063], [-1.158, 4.068, 13.063], [-1.675, 6.956, 13.063], [-1.675, 12.732, 13.063], [-7.339, 12.732, 13.063], [3.99, 6.956, 13.063], [-5.665, 5.776, 13.481], [-5.665, 11.552, 13.481], [0.0, 0.0, 13.481], [-0.0, 5.776, 13.481], [-2.832, 8.664, 13.481], [-8.497, 8.664, 13.481], [2.832, 2.888, 13.481], [-2.832, 2.888, 13.481], [-4.47, 7.44, 13.982], [-4.474, 13.212, 13.966], [1.194, 1.657, 13.981], [1.193, 7.437, 13.969], [-4.024, 10.319, 13.972], [-9.688, 10.321, 13.964], [1.639, 4.548, 13.967], [-4.014, 4.557, 13.948], [-2.9, 6.019, 15.473], [-2.872, 11.765, 15.469], [-8.572, 11.805, 15.465], [2.751, 6.014, 15.49], [-5.574, 8.897, 15.498], [-5.631, 14.656, 15.446], [0.076, 3.141, 15.491], [0.068, 8.9, 15.471], [-2.291, 8.481, 15.58], [-7.92, 8.446, 15.51], [-7.966, 14.243, 15.547], [-2.246, 2.676, 15.52], [-0.538, 11.358, 15.545], [-6.214, 11.382, 15.538], [5.112, 5.549, 15.531], [-0.556, 5.6, 15.563], [-3.975, 10.426, 17.225], [-9.624, 10.377, 17.171], [1.665, 4.623, 17.188], [-3.998, 4.582, 17.067], [-4.513, 7.516, 17.235], [-4.507, 13.264, 17.163], [1.139, 1.694, 17.192], [1.157, 7.487, 17.131], [-2.794, 8.653, 17.613], [-2.818, 14.422, 17.47], [2.799, 2.902, 17.571], [2.826, 8.679, 17.508], [-5.623, 5.754, 17.536], [-5.689, 11.587, 17.495], [-11.341, 11.531, 17.49], [-0.009, 5.813, 17.55], [-1.629, 7.005, 18.152], [-1.611, 12.776, 17.942], [-7.317, 12.784, 18.014], [4.026, 6.979, 18.011], [-1.166, 9.91, 18.053], [-6.839, 9.891, 17.938], [-6.882, 15.673, 17.991], [-1.168, 4.122, 18.033], [-2.867, 11.428, 19.42], [-8.424, 11.192, 19.407], [2.942, 5.569, 19.572], [-2.668, 5.37, 19.676], [0.063, 8.52, 19.555], [-5.73, 8.421, 19.441], [-5.65, 14.297, 19.449], [-0.132, 2.569, 19.506], [-3.388, 9.004, 19.657], [-3.37, 14.568, 19.543], [2.256, 3.104, 19.629], [2.271, 8.882, 19.475], [-4.997, 5.813, 19.675], [-5.206, 11.886, 19.721], [-10.768, 11.477, 19.592], [0.637, 6.068, 19.701], [-0.68, 9.659, 21.644], [-6.901, 10.011, 20.918], [-6.614, 15.389, 21.429], [-1.041, 4.044, 21.172], [-1.612, 6.774, 21.679], [-1.474, 12.704, 20.947], [-7.021, 12.664, 22.42], [4.318, 6.897, 21.209], [-0.073, 11.521, 21.559], [-5.742, 11.389, 21.645], [5.674, 5.542, 21.523], [-0.014, 5.627, 21.55], [2.707, 17.318, 24.049], [-2.649, 14.339, 21.796], [-5.875, 14.312, 23.595], [-2.782, 17.354, 23.863], [-6.847, 19.928, 22.936], [-8.974, 16.989, 24.144], [-2.916, 20.013, 21.751], [-8.236, 23.255, 23.682], [0.265, 8.814, 23.646], [2.862, 14.461, 21.777], [3.124, 16.974, 27.37], [0.262, 14.23, 24.771], [-3.54, 14.625, 26.705], [-0.647, 17.352, 26.972], [-5.128, 18.062, 26.773], [-8.956, 19.01, 27.046], [-2.073, 20.831, 27.028], [-6.066, 21.729, 26.773], [-10.187, 22.557, 26.902], [-7.256, 25.203, 26.867], [-0.596, 9.904, 30.164], [2.237, 12.792, 30.164], [-1.728, 13.37, 30.164], [1.104, 16.257, 30.164], [-2.861, 16.835, 30.164], [-6.827, 17.412, 30.164], [-0.029, 19.723, 30.164], [-3.994, 20.3, 30.164], [-7.96, 20.878, 30.164], [-5.127, 23.766, 30.164], [1.67, 18.375, 33.367], [-1.162, 15.487, 33.367], [-5.127, 16.065, 33.367], [-2.295, 18.953, 33.367], [-6.26, 19.53, 33.367], [-10.225, 20.108, 33.367], [-3.428, 22.418, 33.367], [-7.393, 22.996, 33.367], [-0.029, 12.022, 33.367], [2.803, 14.91, 33.367]]}, "structure_relaxed_by_DFT": {"cell_angstrom": [[5.665, 5.776, 0.0], [-11.329, 11.551, 0.0], [0.0, 0.0, 38.867]], "elements": ["Sc", "Sc", "Sc", "Sc", "O", "O", "O", "O", "O", "O", "O", "O", "La", "La", "La", "La", "La", "La", "La", "La", "O", "O", "O", "O", "O", "O", "O", "O", "O", "O", "O", "O", "O", "O", "O", "O", "Sc", "Sc", "Sc", "Sc", "Sc", "Sc", "Sc", "Sc", "O", "O", "O", "O", "O", "O", "O", "O", "La", "La", "La", "La", "La", "La", "La", "La", "O", "O", "O", "O", "O", "O", "O", "O", "O", "O", "O", "O", "O", "O", "O", "O", "Sc", "Sc", "Sc", "Sc", "Sc", "Sc", "Sc", "Sc", "O", "O", "O", "O", "O", "O", "O", "O", "La", "La", "La", "La", "La", "La", "La", "La", "O", "O", "O", "O", "O", "O", "O", "O", "O", "O", "O", "O", "O", "O", "O", "O", "Sc", "Sc", "Sc", "Sc", "Sc", "Sc", "Sc", "Sc", "O", "O", "O", "O", "O", "O", "O", "O", "La", "La", "La", "La", "La", "La", "La", "La", "O", "O", "O", "O", "O", "O", "O", "O", "O", "O", "O", "O", "O", "O", "O", "O", "Sc", "Sc", "Sc", "Sc", "Ca", "Ca", "Ca", "Ca", "Ca", "Ca", "Ca", "Ca", "Ca", "Ca", "Ca", "Ca", "Ca", "Ca", "Ca", "Ca", "Ca", "Ca", "Ca", "Ca", "Ca", "Ca", "Ca", "Ca", "Ca", "Ca", "Ca", "Ca", "Ca", "Ca", "Ca", "Ca", "Ca", "Ca", "Ca", "Ca", "Ca", "Ca", "Ca", "Ca"], "positions_angstrom": [[-2.924, 8.755, 5.5], [-2.924, 14.53, 5.5], [2.74, 2.979, 5.5], [2.74, 8.755, 5.5], [-4.271, 7.543, 5.837], [-4.271, 13.319, 5.837], [1.393, 1.767, 5.837], [1.393, 7.543, 5.837], [-3.883, 10.283, 5.894], [-9.547, 10.283, 5.894], [1.782, 4.508, 5.894], [-3.883, 4.508, 5.894], [-2.969, 6.034, 7.429], [-2.969, 11.81, 7.429], [-8.633, 11.81, 7.429], [2.696, 6.034, 7.429], [-5.485, 9.017, 7.424], [-5.485, 14.793, 7.424], [0.179, 3.242, 7.424], [0.179, 9.017, 7.424], [-2.118, 8.45, 7.278], [-7.783, 8.45, 7.278], [-7.783, 14.226, 7.278], [-2.118, 2.675, 7.278], [-0.705, 11.252, 7.501], [-6.37, 11.252, 7.501], [4.959, 5.476, 7.501], [-0.705, 5.476, 7.501], [-4.006, 10.343, 9.017], [-9.67, 10.343, 9.017], [1.659, 4.567, 9.017], [-4.006, 4.567, 9.017], [-4.473, 7.485, 8.992], [-4.473, 13.261, 8.992], [1.191, 1.709, 8.992], [1.191, 7.485, 8.992], [-2.798, 8.665, 9.463], [-8.462, 8.665, 9.463], [-8.462, 14.441, 9.463], [-2.798, 2.889, 9.463], [-0.055, 11.566, 9.402], [-5.719, 11.566, 9.402], [5.61, 5.791, 9.402], [-0.055, 5.791, 9.402], [-1.674, 6.984, 9.883], [-1.674, 12.759, 9.883], [-7.339, 12.759, 9.883], [3.99, 6.984, 9.883], [-1.174, 9.847, 9.923], [-6.839, 9.847, 9.923], [-6.839, 15.623, 9.923], [-1.174, 4.072, 9.923], [-2.785, 11.305, 11.47], [-8.449, 11.305, 11.47], [2.88, 5.53, 11.47], [-2.785, 5.53, 11.47], [-0.055, 8.411, 11.471], [-5.719, 8.411, 11.471], [-5.719, 14.187, 11.471], [-0.055, 2.636, 11.471], [-3.376, 8.834, 11.447], [-3.376, 14.61, 11.447], [2.289, 3.058, 11.447], [2.289, 8.834, 11.447], [-5.114, 5.961, 11.461], [-5.114, 11.737, 11.461], [-10.779, 11.737, 11.461], [0.55, 5.961, 11.461], [-1.158, 9.844, 13.063], [-6.822, 9.844, 13.063], [-6.822, 15.619, 13.063], [-1.158, 4.068, 13.063], [-1.675, 6.956, 13.063], [-1.675, 12.732, 13.063], [-7.339, 12.732, 13.063], [3.99, 6.956, 13.063], [-5.665, 5.776, 13.481], [-5.665, 11.552, 13.481], [0.0, 0.0, 13.481], [0.0, 5.776, 13.481], [-2.832, 8.664, 13.481], [-8.497, 8.664, 13.481], [2.832, 2.888, 13.481], [-2.832, 2.888, 13.481], [-4.496, 7.478, 13.93], [-4.501, 13.253, 13.914], [1.167, 1.696, 13.93], [1.165, 7.476, 13.911], [-3.998, 10.358, 13.918], [-9.661, 10.362, 13.911], [1.664, 4.584, 13.914], [-3.989, 4.594, 13.896], [-2.89, 6.035, 15.488], [-2.872, 11.786, 15.491], [-8.564, 11.815, 15.489], [2.761, 6.019, 15.504], [-5.587, 8.918, 15.513], [-5.632, 14.671, 15.476], [0.065, 3.154, 15.506], [0.055, 8.91, 15.482], [-2.297, 8.5, 15.539], [-7.926, 8.469, 15.486], [-7.972, 14.26, 15.519], [-2.254, 2.686, 15.49], [-0.54, 11.367, 15.517], [-6.214, 11.397, 15.511], [5.112, 5.567, 15.512], [-0.552, 5.618, 15.527], [-3.98, 10.409, 17.164], [-9.642, 10.366, 17.102], [1.658, 4.602, 17.13], [-3.996, 4.581, 17.013], [-4.508, 7.501, 17.179], [-4.502, 13.255, 17.109], [1.127, 1.694, 17.158], [1.159, 7.47, 17.079], [-2.801, 8.654, 17.598], [-2.832, 14.43, 17.477], [2.801, 2.891, 17.572], [2.807, 8.667, 17.499], [-5.618, 5.741, 17.53], [-5.684, 11.587, 17.507], [-11.332, 11.515, 17.501], [-0.001, 5.805, 17.544], [-1.665, 6.96, 18.062], [-1.634, 12.734, 17.887], [-7.362, 12.732, 17.953], [3.999, 6.94, 17.954], [-1.13, 9.851, 17.991], [-6.817, 9.85, 17.88], [-6.839, 15.61, 17.943], [-1.161, 4.081, 17.938], [-2.844, 11.419, 19.438], [-8.417, 11.198, 19.474], [2.948, 5.566, 19.599], [-2.681, 5.373, 19.654], [0.024, 8.484, 19.598], [-5.727, 8.413, 19.432], [-5.664, 14.284, 19.522], [-0.129, 2.577, 19.466], [-3.385, 8.986, 19.594], [-3.383, 14.573, 19.496], [2.237, 3.069, 19.578], [2.228, 8.888, 19.433], [-5.012, 5.814, 19.611], [-5.207, 11.842, 19.616], [-10.773, 11.469, 19.577], [0.596, 6.021, 19.63], [-0.807, 9.742, 21.551], [-6.889, 9.991, 20.904], [-6.757, 15.533, 21.316], [-1.121, 4.083, 21.091], [-1.476, 6.884, 21.585], [-1.427, 12.734, 20.891], [-7.024, 12.74, 22.06], [4.323, 6.949, 21.057], [-0.032, 11.551, 21.531], [-5.679, 11.366, 21.569], [5.663, 5.599, 21.536], [0.02, 5.598, 21.521], [2.49, 17.25, 23.956], [-2.638, 14.308, 21.794], [-5.896, 14.317, 23.42], [-2.661, 17.378, 23.63], [-7.364, 19.929, 22.707], [-9.183, 16.865, 24.111], [-2.991, 20.1, 21.728], [-8.233, 23.317, 23.545], [0.139, 8.806, 23.5], [2.814, 14.462, 21.735], [3.23, 17.112, 27.193], [0.21, 14.145, 24.78], [-3.592, 14.72, 26.565], [-0.592, 17.406, 26.756], [-5.189, 18.15, 26.298], [-8.974, 18.995, 26.894], [-2.057, 20.838, 26.852], [-6.166, 21.772, 26.646], [-10.136, 22.49, 26.754], [-7.319, 25.262, 26.715], [-0.598, 9.92, 29.96], [2.235, 12.808, 29.96], [-1.73, 13.386, 29.96], [1.102, 16.273, 29.96], [-2.863, 16.851, 29.96], [-6.828, 17.428, 29.96], [-0.031, 19.739, 29.96], [-3.996, 20.316, 29.96], [-7.961, 20.894, 29.96], [-5.129, 23.782, 29.96], [1.668, 18.391, 33.164], [-1.164, 15.503, 33.164], [-5.129, 16.081, 33.164], [-2.297, 18.969, 33.164], [-6.262, 19.546, 33.164], [-10.227, 20.124, 33.164], [-3.43, 22.434, 33.164], [-7.395, 23.012, 33.164], [-0.031, 12.038, 33.164], [2.801, 14.926, 33.164]]}, "notes_on_the_results": {"warnings": ["The first layer's atoms have moved sideways against one another by 1.5 Å in rms, so that layer has turned or rearranged under the rest of the film, and the results are for that structure.", "The first layer has been pulled out of shape. For 1 of its 10 Ca, the nearest atom of the film's other layers is 5.26 Å away, against 3.87 Å as it was laid. Parting the film just behind that layer wasn't calculated.", "To fit the cell, the film is strained by over 7% in one direction, far more than a thick film would hold.", "The ceramic's top, from which the height is taken, is at its highest O, and 0.60 Å above the bare face's. Of the atoms in its outer 1 Å, 4 of 8 O have risen by 0.25 to 0.94 Å, 1 of 4 Sc has risen by 0.11 Å and 2 of 8 O have sunk by 0.16 to 0.23 Å. The rest have kept their heights within 0.1 Å.", "The film wasn't laid on the reconstruction whose surface energy is given, but on a costlier one. On the lower one its height, its structure and any barrier could differ a good deal.", "In every placing that PET-MAD tried, some atom left its layer, so this interface is not abrupt."], "why_null": "Values of work_of_adhesion_J_per_m2, work_to_part_J_per_m2, work_to_part_before_sides_relax_J_per_m2, work_to_part_by_PET_MAD_J_per_m2, given_back_as_sides_relax_J_per_m2, contact_angle_degrees, electron_barrier_with_HSE06_edges_eV and barrier_range_over_the_middle_atoms_eV that aren't known to be sound are left out."}, "run_times": ["search of a film's placings with PET-MAD (200 atoms): 640 s on 16 vCPUs (Intel Xeon).", "r²SCAN+rVV10 relaxation of a slab, 6 runs (40 to 200 atoms): 43 to 3,276 s each on 16 vCPUs (AMD EPYC).", "r²SCAN+rVV10 levels of a slab (200 atoms): 363 s on 16 vCPUs (Intel Xeon)."]}